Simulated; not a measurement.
{"material": "amorphous Al₆₃Si₃₇ oxynitride with 50% N", "nominal_atomic_percent": {"Al": 26.83, "N": 28.71, "O": 28.71, "Si": 15.76}, "how_its_cells_were_made": "The learned potential PET-MAD-S 1.6 cooled 6 melts of about 101 atoms (starting temperature 3700 to 4000 K) at 82 to 89 K/ps, with its pressure corrected to DFT's, to 45% of their starting temperature, and then to 300 K in a few ps. VASP, in r²SCAN+rVV10 without spin, then relaxed each glass's atoms and volume at 0 K. Springs kept the hot anions from pairing. So fast a quench leaves more disorder than a real glass has, and the composition may really crystallise or unmix.", "cell": "Number 2 of 6. One cell's values scatter about the glass's.", "atoms_in_the_cell": {"Al": 27, "N": 29, "O": 29, "Si": 16}, "structure": {"method": "A learned potential's quench, last relaxed in r²SCAN+rVV10 by our DFT code.", "cubic_cell_side_angstrom": 10.387, "positions_angstrom": {"Al": [[8.47, 1.23, 4.79], [7.35, 6.08, 5.55], [3.94, 3.2, 4.68], [5.53, 8.02, 4.58], [7.02, 1.5, 1.82], [3.26, 3.72, 1.91], [4.39, 8.28, 1.97], [4.39, 8.35, 9.77], [9.33, 2.66, 10.31], [5.86, 5.28, 2.89], [2.5, 0.5, 5.55], [9.34, 10.13, 0.15], [0.25, 5.26, 6.13], [6.59, 10.15, 10.09], [6.76, 3.19, 4.92], [8.4, 3.76, 7.53], [10.11, 0.61, 2.79], [2.66, 5.96, 0.57], [0.78, 2.95, 4.47], [7.29, 4.47, 0.13], [1.36, 1.92, 0.26], [5.47, 2.05, 7.73], [0.09, 4.94, 9.36], [0.63, 7.75, 9.47], [0.95, 2.44, 7.7], [4.16, 1.37, 10.22], [5.54, 0.51, 4.34]], "N": [[2.98, 1.92, 1.28], [0.98, 4.34, 7.67], [7.34, 7.76, 4.92], [10.18, 8.55, 0.41], [9.81, 8.26, 6.81], [4.27, 2.69, 8.93], [9.57, 2.35, 8.23], [10.2, 1.19, 0.94], [6.8, 1.78, 3.73], [3.85, 5.45, 8.09], [5.39, 7.07, 2.87], [8.15, 7.96, 2.24], [4.31, 7.04, 5.59], [8.84, 5.52, 6.66], [1.58, 6.12, 9.54], [6.89, 5.62, 1.4], [1.66, 6.59, 6.57], [8.45, 10.22, 8.9], [2.05, 6.87, 3.88], [1.76, 9.21, 5.35], [0.42, 4.72, 4.42], [4.69, 8.09, 8.01], [1.72, 1.34, 8.95], [3.8, 1.22, 4.28], [5.7, 0.28, 8.4], [8.22, 0.36, 6.44], [8.81, 10.15, 3.74], [1.56, 8.84, 8.26], [5.82, 8.51, 0.55]], "O": [[3.81, 4.61, 0.36], [1.45, 1.98, 5.95], [3.35, 0.11, 7.18], [5.29, 2.76, 5.95], [1.44, 0.53, 3.28], [8.74, 4.36, 9.44], [6.11, 9.47, 3.43], [5.62, 1.07, 0.75], [4.63, 3.93, 3.06], [7.81, 0.12, 0.99], [0.44, 8.65, 2.92], [8.23, 2.99, 5.83], [7.63, 7.98, 7.8], [3.21, 9.12, 2.95], [7.15, 2.47, 8.09], [2.28, 2.94, 3.44], [7.78, 2.86, 0.85], [9.69, 6.61, 8.92], [6.75, 4.86, 4.37], [5.3, 9.71, 5.74], [6.07, 4.66, 9.33], [0.55, 3.54, 0.05], [3.49, 10.0, 9.83], [3.39, 7.53, 0.65], [10.33, 6.29, 2.09], [9.83, 2.06, 3.87], [3.14, 4.63, 5.31], [6.25, 5.83, 6.91], [2.09, 5.07, 2.01]], "Si": [[2.9, 6.24, 5.23], [4.53, 4.3, 9.23], [8.32, 1.25, 7.9], [8.91, 6.98, 7.56], [2.16, 5.6, 7.98], [6.7, 7.29, 1.59], [1.85, 8.58, 3.74], [2.74, 1.36, 2.92], [9.81, 7.84, 1.88], [1.14, 8.33, 6.67], [7.79, 8.85, 3.68], [8.52, 9.33, 7.32], [1.01, 5.69, 3.17], [4.92, 9.64, 7.33], [4.86, 6.59, 7.17], [2.38, 10.26, 8.6]]}}, "density": {"method": "The volume that VASP's r²SCAN+rVV10 gave after the learned potential's quench.", "known_error": "It was 4% from the measured density (root mean square) in 45 oxide glasses and dense films.", "g_per_cm3": 3.03}, "thermal_conductivity": {"method": "Calculated by the harmonic theory of Allen and Feldman, in r²SCAN+rVV10 without spin, by our plane-wave PAW DFT code. That relaxed the cell's atoms again at its volume, to 0.003 eV/Å, and found its force constants by perturbation theory, at 500 eV and Γ. They were interpolated to 4×4×4 wavevectors, with the long-ranged forces of the Born charges. A mode's diffusivity sums its couplings to the others by the heat flux, and we gave that sum's delta function a Gaussian's standard deviation of 1.6 meV, which is four spacings of the lower half of the modes. The modes have Bose–Einstein statistics, and the structure is frozen at every temperature. Anharmonicity, the long free paths of sound waves, any electrons' heat and a film's interfaces are left out.", "known_error": "It usually reads low, and it failed its check on films. For about 55 bulk oxide glasses at room temperature, it gave a median 0.8 of the measured value, and 0.65 to 1.1 for eight in ten. About a quarter of those were measured as diffusivities, which we multiplied by our own heat capacities. For 19 oxide and nitride films the median was 0.8 too, but that range was 0.5 to 1.6, and it predicted the changes between one laboratory's films no better than assuming none. In–Zn and In–Ga–Zn oxides read 0.45 to 0.75, and no oxide of Hf or Zr could be checked. Other temperatures are nearly unchecked, and the cold values can be much lower still, as Si₃N₄'s was at 100 K.", "cautions": ["Some of these results are doubtful; see the notes after them."], "at_300_k_w_per_m_k": 1.45, "along_x_y_and_z_at_300_k_w_per_m_k": [1.3, 1.62, 1.42], "by_temperature_w_per_m_k": {"100 K": 0.543, "150 K": 0.872, "200 K": 1.12, "250 K": 1.31, "300 K": 1.45, "400 K": 1.63, "500 K": 1.73, "600 K": 1.8}, "notes_on_the_results": {"cautions": ["In this cell, halving or doubling the Gaussian changes the value at 100 K by 16%."]}}, "dielectric_response": {"method": "Perturbation theory in r²SCAN+rVV10 by our DFT code, on a shifted 2×2×2 mesh, with the ions' part from the harmonic modes at Γ. One soft mode can dominate that part in a cell.", "known_error": "These weren't themselves checked against measurements. In 356 oxide cells both constants were a median 2% above those of a method in VASP, whose static constant erred by about 25% against measured oxides. That one was 1.6 to 1.8 times too high for five of nine films with much La or Zr, and only 0.4 to 0.6 of the four highest measured constants, those of Nb₂O₅, SrTa₂O₆, LaLuO₃ and a bismuth borate.", "electronic_dielectric_constant": 3.42, "static_dielectric_constant": 8.15, "mean_born_charges_e": {"Al": 2.76, "N": -2.28, "O": -2.0, "Si": 3.11}}, "run_times": ["r²SCAN+rVV10 relaxation, perturbation theory with a field and Allen–Feldman sums in our DFT code (101 atoms): 389 s on 16 vCPUs (AMD EPYC)."]}